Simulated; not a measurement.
{"formula": "KCeNbO5", "space_group": "C2/c", "property": "spin–orbit splittings at the band edges", "method": {"name": "r²SCAN with spin–orbit coupling", "program": "dft", "known_error": "In our tests on 11 semiconductors with no atom heavier than tellurium, r²SCAN's split-off energies were typically 5% under the measured ones (in Carrier and Wei, arXiv:cond-mat/0403409), while its gaps are usually too narrow, and its spin splittings have had only one test against measurement (Sakano et al., arXiv:1205.3005)."}, "notes": ["The bands, and so the gap, were made self-consistent with spin–orbit coupling, with no atom moved.", "The crystal has an inversion, which with time reversal keeps every level twofold, so no band's spins are split.", "Coordinates of k are in the reciprocal axes of the conventional cell.", "The remaining notes are on the crystal's structure and ground state.", "The gap in r²SCAN is typically 20 to 30% too narrow, by our tests."], "structure": {"cell": {"a": 7.609, "b": 10.174, "c": 8.014, "beta": 113.65}, "sites": [["K", "4e", 0, 0.3281, 0.25], ["Ce", "4a", 0, 0, 0], ["Nb", "4e", 0, 0.6842, 0.25], ["O", "4e", 0, 0.0659, 0.25], ["O", "8f", 0.098, 0.21, 0.6188], ["O", "8f", 0.186, 0.4254, 0.9078]], "relaxed_in": "r²SCAN", "starting_structure": "a calculated one from the Alexandria database"}, "values": {"r²SCAN_gap_without_the_coupling_eV": 2.32, "r²SCAN_gap_with_the_coupling_eV": 2.2, "valence_top_at": "zone-boundary point k = (0, 1, 0)", "conduction_bottom_at": "Γ", "valence_spin_splitting_meV": 0, "valence_spin_splitting_coefficient_α_eV_Å": 0, "conduction_spin_splitting_meV": 0, "conduction_spin_splitting_coefficient_α_eV_Å": 0}, "ground_state": {"method": "r²SCAN", "program": "dft", "energy_above_hull_meV_per_atom": 115, "magnetic_order": "none"}, "notes_on_the_results": {"notes": ["Without the coupling, neither edge is a threefold level that lies clear of the other bands, so no split-off energy is given."]}, "run_times": {"this_property": ["r²SCAN+SOC single point with band energies (16 atoms, 36 k-points, with a search for the band edges over many further k-points): 32 s on 16 vCPUs (Intel Xeon)."]}}